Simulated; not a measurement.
{"formula": "Ta2NbZn", "space_group": "P2_1/m", "property": "optical response and colour of a metal", "method": {"name": "r²SCAN", "program": "dft", "known_error": "In our tests on 21 metals, its reflectance near 633 nm missed the measured one by 4 percentage points in the median, but by 19 to 28 in copper, TiN and AuAl₂, and in an earlier test by 38 in VN."}, "notes": ["The spectrum is that of independent particles, without local fields or spin–orbit coupling. The free electrons' damping isn't calculated, but taken as 0.1 eV. The transitions between bands are smeared by 0.1 eV, and their lifetimes, which would smooth peaks and dips, are left out.", "A reflectance is a flat surface's at normal incidence, and the colour is that of its mirror reflection in daylight. They and ε are means over polarisations. The film is free-standing and has that mean ε, and the sunlight is AM1.5G. The sphere is far smaller than the wavelength, and a value for a range is a mean over photon energy.", "The lowest plasmon is taken as the first energy at which ε₁ rises through zero with an ε₂ under 2, or under 5 if that zero is sharp. The strongest peak of energy loss can lie far higher. Over 8 eV ε₁ often grazes zero, so the plasmon can be many eV wide, and another zero could have counted. Its energy hasn't been tested against measurement."], "structure": {"cell": {"a": 2.847, "b": 4.629, "c": 10.458, "beta": 97}, "sites": [["Ta", "2e", 0.0681, 0.25, 0.1904], ["Ta", "2e", 0.6313, 0.25, 0.9294], ["Nb", "2e", 0.1405, 0.25, 0.671], ["Zn", "2e", 0.518, 0.25, 0.4325]], "relaxed_in": "r²SCAN", "starting_structure": "a calculated one from the Alexandria database"}, "values": {"unscreened_plasma_energy_of_free_electrons_eV": 4.22, "least_unscreened_plasma_energy_over_polarisations_eV": 3.6, "polarisation_of_plasmon_and_onset": "in the direction in which the crystal conducts best", "lowest_plasmon_eV": 20.15, "interband_onset_eV": null, "reflectance_percent": {"450 nm": 50, "550 nm": 52, "633 nm": 58, "650 nm": 59}, "permittivity_at_633_nm": {"ε1": -4.4, "ε2": 18}, "interband_ε2": {"0.5 eV": 115, "0.75 eV": 76, "1 eV": 47, "1.25 eV": 38, "1.5 eV": 25, "2 eV": 18, "3 eV": 16, "5 eV": 13}, "plasmonic_quality_−ε1/ε2_at_633_nm": 0.24, "colour_CIELAB": {"L*": 78, "a*": 2, "b*": 3, "C*": 4}, "sunlight_absorbed_by_an_opaque_piece_percent": 36, "daylight_through_a_10_nm_film_percent": 25, "width_of_hyperbolic_range_eV": 0.0, "absorption_of_a_small_sphere_in_water_um2_per_um3": {"400 to 700 nm": 15, "700 to 1350 nm": 4.2}, "mean_interband_ε2_from_800_to_2500_nm": 55}, "ground_state": {"method": "r²SCAN", "program": "dft", "energy_above_hull_meV_per_atom": 72, "magnetic_order": "none"}, "notes_on_the_results": {"notes": ["The free electrons' plasma energy is 4.22 eV (4.8 along b, 4.2 at 19° from a and 3.6 at 26° from c). The plasmon is given for light polarised in the direction in which the crystal conducts best. That polarisation's ε₁ first rises through zero at 2.70 eV, but with an ε₂ of 15 that is too damped to count as a plasmon. The lowest zero that is sharp, or has little loss, is the plasmon at 20.15 eV.", "For light polarised in the direction in which the crystal conducts best, the ε₂ of the transitions between bands is already over 1 at 0.3 eV, the lowest energy that is looked at, so no onset is given. A clear window, in which it stays under 1 just above the plasmon, is looked for only where the plasmon lies under 5 eV.", "At 633 nm, depending on the polarisation, the reflectance runs from 55 to 59%, a contrast of 4 points.", "The absorption of a small sphere of it in water has no strong, clear peak between 0.5 and 5 eV, but rises to 40 μm² per μm³ by 5 eV. The sphere's plasmon needs ε₁ near −3.5 and a small ε₂.", "From 3.48 eV to 4.84 eV, ε₁ is negative for one polarisation and positive for another, and that is the widest of several such stretches. But to count as hyperbolic it has to be larger in size than ε₂ in both, and no such range is 0.05 eV wide. Within that stretch it comes nearest at 4.04 eV, where ε is −0.97 + 13i along c and 0.68 + 13i perpendicular to the bc plane."]}, "run_times": {"this_property": ["r²SCAN single point with independent-particle optics (8 atoms, 480 k-points, 240-point k-mesh for the optics, 125 bands, k·p interpolation between the k-points): 2.6 min on 4 vCPUs (AMD EPYC)."]}}